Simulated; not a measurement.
{"material": "amorphous CaO on Ge₇Sn", "family": "amorphous insulators on silicon, germanium and other cubic channels", "design": {"channel": "Ge7Sn", "host": "Ca", "guest": null, "share": 0.5, "nitrogen": 0}, "what": "one periodic stack of amorphous CaO and Ge₇Sn(001), with two interfaces", "formula": "Ca71Sn12Ge76O87", "method": "A stack is periodic, with two abrupt interfaces on Ge₇Sn(001), and has no native oxide, interlayer, hydrogen or fixed charge. The insulator has just enough extra anions to take the electrons of the faces' cut bonds. The channel is an unstrained, ordered cell of eight atoms, and not a random alloy. The insulator was melted and quenched between the faces by the learned potential PET-MAD, with every mass set to 25 u, under restraints that keep the channel whole, its back bonds free of anions, the anions apart and the film unpolarised. Then r²SCAN relaxed it for up to about eight steps at one k-point, with the channel's inner planes held, and lined up the two sides by the potentials at their atoms. The insulator's edges are medians over 6 cells of the glass alone, which PET-MAD quenched and r²SCAN relaxed. They are from PBE0 with 1/ε∞ of exact exchange, in one snapshot of PET-MAD's zero-point and 300 K vibrations. The channel's edges are HSE06's at r²SCAN's lattice, with the valence edge raised as spin–orbit coupling raises r²SCAN's. The code is our DFT code, but for the channel's lattice and spin–orbit shift and the glass's ε∞, which are VASP's.", "check_against_measurements": {"summary": "This method failed its check, against internal photoemission from one group on 12 channels and photoemission from seven groups on silicon. Between channels, a change in the insulator's conduction edge over the channel's valence edge was 0.68 eV off (root mean square), where 0.5 was allowed and predicting no change gives 0.70. A change of insulator was 0.69 eV off for electrons, against 0.64, and 0.87 for holes, against 0.92. Without silica, both were about twice as far off as predicting no change. Against internal photoemission, the conduction edges of insulators other than silica lay 0.5 eV too low on silicon, on average, and 0.5 eV too high on germanium. Barriers for holes were 0.7 eV too high on average, and Al₂O₃'s and HfO₂'s on silicon 0.9 to 2.3 eV too high. Nine of the alloy channels weren't compared, SiGe among them. The channel's gap, which the barrier for electrons subtracts, is unchecked, as are the density, the permittivity and the bonds.", "properties": {}}, "caveats": ["The potential feels no long-range field, and it sets where the ions near the interface end up, and so the interface's dipole. Melting eight pairs again in r²SCAN moved their mean barriers by up to 0.7 eV, and the standard errors leave that out.", "A stack has a gap if r²SCAN gives it over 0.3 eV at its one k-point. The others are averaged in, and the mean is unsound if they are the majority.", "By our own rule, a cell is partly crystallised if its cations' strongest Bragg peak is over half a perfect crystal's. Glassy ones have 0.15 to 0.4 of it, and some lie between.", "The hybrid's gaps of these glasses can miss those of real films by about 2 eV either way. Silica's is 9.9 eV against a measured 8.9 (Afanas'ev and Stesmans, 2000)."], "caution": "Some of these results are doubtful; see the notes after them.", "this_stack": {"electron_barrier_ev": 1.933, "hole_barrier_ev": 2.816, "r2scan_gap_at_one_k_point_ev": 0.486}, "mean_of_all_stacks": {"electron_barrier_ev": 2.473, "hole_barrier_ev": 2.276, "percent_with_a_gap": 80.0}, "partly_crystallised": false, "strongest_bragg_peak_of_the_cations": 0.191, "mean_atom_of_the_channel_faces": {"bonds_to_insulator_anions": 2.188, "bonds_to_insulator_cations": 0.0, "bonds_along_the_face": 0.0, "share_with_under_four_bonds": 0.0}, "largest_force_left_ev_angstrom": 0.144, "quench_ps": 14.4, "structure_from_learned_potential": {"lattice_angstrom": [[11.592, 0.0, 0.0], [0.0, 11.592, 0.0], [0.0, 0.0, 36.412]], "sites_fractional": [["Ge", 0.0247, 0.0017, 0.4024], ["Ge", 0.2169, 0.24, 0.3998], ["Ge", 0.0214, 0.5283, 0.3992], ["Ge", 0.2274, 0.7442, 0.4035], ["Ge", 0.5257, 0.0217, 0.3961], ["Ge", 0.7334, 0.2317, 0.4036], ["Ge", 0.5341, 0.5041, 0.4058], ["Ge", 0.729, 0.7364, 0.4285], ["Ge", 0.1199, 0.3815, 0.3586], ["Sn", 0.3745, 0.1359, 0.3583], ["Ge", 0.1307, 0.8766, 0.3589], ["Sn", 0.383, 0.6242, 0.3653], ["Ge", 0.6356, 0.3758, 0.3612], ["Sn", 0.8749, 0.1164, 0.3614], ["Ge", 0.6387, 0.8658, 0.3632], ["Sn", 0.8558, 0.6511, 0.3657], ["Ge", 0.0001, 0.2538, 0.3194], ["Ge", 0.2493, 0.9985, 0.3183], ["Ge", 0.0007, 0.7555, 0.3202], ["Ge", 0.2516, 0.4989, 0.3203], ["Ge", 0.5086, 0.2625, 0.3186], ["Ge", 0.7443, 0.9916, 0.3191], ["Ge", 0.5054, 0.7569, 0.3208], ["Ge", 0.7519, 0.5027, 0.3206], ["Ge", 0.125, 0.125, 0.2799], ["Ge", 0.375, 0.375, 0.2799], ["Ge", 0.125, 0.625, 0.2799], ["Ge", 0.375, 0.875, 0.2799], ["Ge", 0.625, 0.125, 0.2799], ["Ge", 0.875, 0.375, 0.2799], ["Ge", 0.625, 0.625, 0.2799], ["Ge", 0.875, 0.875, 0.2799], ["Ge", 0.0041, 0.9959, 0.2414], ["Ge", 0.2459, 0.2541, 0.2414], ["Ge", 0.0041, 0.4959, 0.2414], ["Ge", 0.2459, 0.7541, 0.2414], ["Ge", 0.5041, 0.9959, 0.2414], ["Ge", 0.7459, 0.2541, 0.2414], ["Ge", 0.5041, 0.4959, 0.2414], ["Ge", 0.7459, 0.7541, 0.2414], ["Ge", 0.125, 0.375, 0.2003], ["Sn", 0.375, 0.125, 0.2003], ["Ge", 0.125, 0.875, 0.2003], ["Sn", 0.375, 0.625, 0.2003], ["Ge", 0.625, 0.375, 0.2003], ["Sn", 0.875, 0.125, 0.2003], ["Ge", 0.625, 0.875, 0.2003], ["Sn", 0.875, 0.625, 0.2003], ["Ge", 0.0041, 0.2541, 0.1592], ["Ge", 0.2459, 0.9959, 0.1592], ["Ge", 0.0041, 0.7541, 0.1592], ["Ge", 0.2459, 0.4959, 0.1592], ["Ge", 0.5041, 0.2541, 0.1592], ["Ge", 0.7459, 0.9959, 0.1592], ["Ge", 0.5041, 0.7541, 0.1592], ["Ge", 0.7459, 0.4959, 0.1592], ["Ge", 0.125, 0.125, 0.1207], ["Ge", 0.375, 0.375, 0.1207], ["Ge", 0.125, 0.625, 0.1207], ["Ge", 0.375, 0.875, 0.1207], ["Ge", 0.625, 0.125, 0.1207], ["Ge", 0.875, 0.375, 0.1207], ["Ge", 0.625, 0.625, 0.1207], ["Ge", 0.875, 0.875, 0.1207], ["Ge", 0.0151, 0.9901, 0.0815], ["Ge", 0.249, 0.2514, 0.0789], ["Ge", 0.0017, 0.5015, 0.0799], ["Ge", 0.2461, 0.7532, 0.0798], ["Ge", 0.5035, 0.9986, 0.0808], ["Ge", 0.7516, 0.2493, 0.081], ["Ge", 0.5086, 0.4943, 0.0815], ["Ge", 0.7501, 0.7474, 0.0814], ["Ge", 0.1306, 0.3867, 0.0385], ["Sn", 0.3963, 0.1375, 0.0351], ["Ge", 0.1288, 0.8731, 0.0355], ["Sn", 0.3883, 0.6313, 0.0395], ["Ge", 0.6391, 0.3797, 0.0403], ["Sn", 0.8969, 0.1276, 0.041], ["Ge", 0.6361, 0.8788, 0.0423], ["Sn", 0.8557, 0.6079, 0.0349], ["Ge", 0.004, 0.2721, 0.9964], ["Ge", 0.2904, 0.9689, 0.9931], ["Ge", 0.9696, 0.7744, 0.998], ["Ge", 0.2769, 0.489, 0.9965], ["Ge", 0.5217, 0.3049, 0.9839], ["Ge", 0.7724, 0.9874, 0.0022], ["Ge", 0.5152, 0.7697, 0.9981], ["Ge", 0.7693, 0.4427, 0.9801], ["Ca", 0.2666, 0.0072, 0.4689], ["O", 0.8634, 0.3173, 0.9772], ["Ca", 0.1892, 0.2828, 0.5291], ["Ca", 0.1303, 0.3035, 0.7736], ["O", 0.3507, 0.9967, 0.8378], ["Ca", 0.9941, 0.7817, 0.9021], ["Ca", 0.7585, 0.2135, 0.6301], ["O", 0.1052, 0.8871, 0.634], ["O", 0.6387, 0.6002, 0.4301], ["Ca", 0.7992, 0.3761, 0.738], ["Ca", 0.7037, 0.7212, 0.6139], ["Ca", 0.9751, 0.1744, 0.5756], ["Ca", 0.8472, 0.7694, 0.7209], ["O", 0.866, 0.8814, 0.9774], ["Ca", 0.0188, 0.0735, 0.8467], ["O", 0.7953, 0.3353, 0.6782], ["O", 0.2939, 0.7974, 0.5742], ["O", 0.8612, 0.7299, 0.7872], ["O", 0.639, 0.7498, 0.7225], ["Ca", 0.7048, 0.4577, 0.573], ["O", 0.8482, 0.5608, 0.7251], ["O", 0.72, 0.0206, 0.6325], ["O", 0.526, 0.2351, 0.8351], ["O", 0.2405, 0.5324, 0.9516], ["Ca", 0.61, 0.0189, 0.4798], ["Ca", 0.2478, 0.9137, 0.792], ["O", 0.9988, 0.9354, 0.4449], ["Ca", 0.4549, 0.7925, 0.4617], ["Ca", 0.5673, 0.8666, 0.765], ["O", 0.0554, 0.5281, 0.6414], ["O", 0.6807, 0.8058, 0.5581], ["Ca", 0.9703, 0.0182, 0.5041], ["O", 0.4131, 0.8752, 0.9781], ["Ca", 0.0357, 0.9566, 0.7348], ["O", 0.5215, 0.8247, 0.6432], ["O", 0.0349, 0.7206, 0.9584], ["O", 0.5868, 0.2091, 0.4956], ["O", 0.6249, 0.4755, 0.7918], ["O", 0.0941, 0.9036, 0.8657], ["Ca", 0.0269, 0.5732, 0.5762], ["O", 0.9535, 0.2552, 0.7475], ["Ca", 0.159, 0.3722, 0.6189], ["O", 0.5109, 0.4272, 0.5559], ["Ca", 0.0195, 0.6122, 0.756], ["Ca", 0.7981, 0.4922, 0.4567], ["O", 0.3583, 0.7466, 0.8779], ["Ca", 0.507, 0.6637, 0.6828], ["Ca", 0.5135, 0.0281, 0.9456], ["O", 0.9771, 0.9791, 0.7935], ["Ca", 0.523, 0.0247, 0.6353], ["Ca", 0.5292, 0.128, 0.7797], ["Ca", 0.0474, 0.5405, 0.9338], ["O", 0.1112, 0.6468, 0.417], ["Ca", 0.0836, 0.8648, 0.5703], ["O", 0.2986, 0.7138, 0.6808], ["O", 0.0371, 0.7703, 0.7205], ["O", 0.1618, 0.4851, 0.7419], ["Ca", 0.9897, 0.2765, 0.6872], ["Ca", 0.5171, 0.5862, 0.8333], ["O", 0.3498, 0.4149, 0.6303], ["O", 0.2313, 0.2998, 0.4434], ["Ca", 0.3157, 0.0319, 0.5487], ["O", 0.6024, 0.7481, 0.8145], ["Ca", 0.3547, 0.8986, 0.7088], ["O", 0.2502, 0.8005, 0.4488], ["Ca", 0.4877, 0.8009, 0.5518], ["Ca", 0.8293, 0.0843, 0.7683], ["Ca", 0.2283, 0.632, 0.8455], ["O", 0.0767, 0.2519, 0.9543], ["Ca", 0.4347, 0.2435, 0.4608], ["Ca", 0.2634, 0.9183, 0.8898], ["O", 0.2185, 0.008, 0.7353], ["O", 0.3564, 0.2354, 0.7673], ["O", 0.8498, 0.0555, 0.8834], ["O", 0.8333, 0.5257, 0.9448], ["Ca", 0.763, 0.9229, 0.9186], ["Ca", 0.6744, 0.8921, 0.6818], ["O", 0.8053, 0.2893, 0.4428], ["O", 0.6378, 0.5552, 0.64], ["O", 0.156, 0.944, 0.5171], ["Ca", 0.5319, 0.4103, 0.6608], ["Ca", 0.1482, 0.0827, 0.6412], ["O", 0.5513, 0.219, 0.6549], ["Ca", 0.8089, 0.6865, 0.5288], ["O", 0.7039, 0.0516, 0.9635], ["O", 0.4924, 0.4256, 0.4443], ["Ca", 0.5646, 0.3462, 0.8979], ["O", 0.4613, 0.0951, 0.5834], ["Ca", 0.3166, 0.1547, 0.7123], ["Ca", 0.2591, 0.4706, 0.6886], ["Ca", 0.0982, 0.7158, 0.6673], ["Ca", 0.7061, 0.6295, 0.7688], ["O", 0.1605, 0.7241, 0.795], ["O", 0.1912, 0.261, 0.6747], ["O", 0.3566, 0.5372, 0.8057], ["O", 0.6363, 0.3866, 0.957], ["O", 0.4263, 0.6633, 0.5119], ["O", 0.9602, 0.1576, 0.6383], ["Ca", 0.9057, 0.9552, 0.6419], ["O", 0.1187, 0.1217, 0.4182], ["O", 0.4199, 0.9144, 0.5078], ["Ca", 0.7619, 0.8382, 0.8293], ["Ca", 0.3676, 0.2158, 0.6246], ["O", 0.333, 0.0346, 0.6562], ["Ca", 0.775, 0.2371, 0.5063], ["O", 0.0302, 0.7139, 0.5293], ["Ca", 0.84, 0.2098, 0.9211], ["O", 0.668, 0.0024, 0.8042], ["Ca", 0.6648, 0.1002, 0.8594], ["O", 0.1803, 0.452, 0.5628], ["O", 0.8368, 0.5947, 0.585], ["O", 0.6427, 0.8346, 0.4521], ["Ca", 0.7456, 0.987, 0.5657], ["Ca", 0.0199, 0.2789, 0.4529], ["O", 0.6202, 0.1313, 0.419], ["Ca", 0.4469, 0.4117, 0.768], ["O", 0.441, 0.491, 0.7105], ["Ca", 0.6633, 0.1534, 0.7025], ["O", 0.002, 0.2184, 0.511], ["Ca", 0.0243, 0.7503, 0.4664], ["O", 0.9372, 0.9889, 0.5718], ["O", 0.2801, 0.0269, 0.9465], ["O", 0.5691, 0.7121, 0.9566], ["Ca", 0.2709, 0.2234, 0.9541], ["O", 0.1403, 0.2154, 0.8283], ["O", 0.3224, 0.1673, 0.5054], ["Ca", 0.328, 0.1895, 0.8291], ["Ca", 0.4091, 0.6326, 0.9249], ["O", 0.3842, 0.8199, 0.7626], ["O", 0.7317, 0.2817, 0.878], ["Ca", 0.2505, 0.7598, 0.5161], ["Ca", 0.2943, 0.6445, 0.7575], ["Ca", 0.4893, 0.8658, 0.8509], ["O", 0.5419, 0.5367, 0.8917], ["O", 0.5331, 0.019, 0.7199], ["O", 0.779, 0.0457, 0.5084], ["O", 0.7541, 0.2592, 0.5706], ["O", 0.5859, 0.9633, 0.8939], ["O", 0.6829, 0.2287, 0.7596], ["O", 0.0714, 0.6236, 0.8806], ["O", 0.7309, 0.5056, 0.5125], ["Ca", 0.36, 0.519, 0.5772], ["Ca", 0.6881, 0.3245, 0.8187], ["Ca", 0.5395, 0.2369, 0.5516], ["O", 0.8382, 0.693, 0.4608], ["Ca", 0.3166, 0.8395, 0.632], ["Ca", 0.0104, 0.8018, 0.8186], ["O", 0.806, 0.7676, 0.8858], ["O", 0.4792, 0.2222, 0.9429], ["O", 0.8282, 0.7742, 0.6581], ["O", 0.4445, 0.9918, 0.4361], ["Ca", 0.8362, 0.5415, 0.661], ["O", 0.378, 0.3753, 0.9823], ["Ca", 0.6999, 0.6303, 0.9154], ["O", 0.8323, 0.9866, 0.7135], ["O", 0.1823, 0.1882, 0.5874], ["O", 0.9864, 0.4651, 0.4416], ["Ca", 0.538, 0.5103, 0.5005]]}, "structure_after_r2scan": {"lattice_angstrom": [[11.592, 0.0, 0.0], [0.0, 11.592, 0.0], [0.0, 0.0, 36.412]], "sites_fractional": [["Ge", 0.0227, 0.9852, 0.4013], ["Ge", 0.2145, 0.2248, 0.4004], ["Ge", 0.0208, 0.5122, 0.4003], ["Ge", 0.2255, 0.7259, 0.403], ["Ge", 0.5242, 0.0068, 0.3942], ["Ge", 0.735, 0.2171, 0.4025], ["Ge", 0.5333, 0.4861, 0.4062], ["Ge", 0.7374, 0.7046, 0.4304], ["Ge", 0.122, 0.3722, 0.3586], ["Sn", 0.3737, 0.1267, 0.3582], ["Ge", 0.1327, 0.8639, 0.3589], ["Sn", 0.388, 0.6159, 0.3653], ["Ge", 0.6364, 0.3661, 0.3611], ["Sn", 0.8759, 0.1043, 0.3603], ["Ge", 0.6432, 0.8574, 0.3598], ["Sn", 0.8563, 0.6391, 0.3677], ["Ge", 0.9979, 0.2497, 0.3192], ["Ge", 0.2457, 0.9933, 0.3179], ["Ge", 0.9966, 0.7512, 0.3205], ["Ge", 0.2512, 0.4952, 0.3201], ["Ge", 0.5054, 0.258, 0.3185], ["Ge", 0.7394, 0.9899, 0.3168], ["Ge", 0.5036, 0.7561, 0.3194], ["Ge", 0.7484, 0.4988, 0.3205], ["Ge", 0.125, 0.125, 0.2799], ["Ge", 0.375, 0.375, 0.2799], ["Ge", 0.125, 0.625, 0.2799], ["Ge", 0.375, 0.875, 0.2799], ["Ge", 0.625, 0.125, 0.2799], ["Ge", 0.875, 0.375, 0.2799], ["Ge", 0.625, 0.625, 0.2799], ["Ge", 0.875, 0.875, 0.2799], ["Ge", 0.0041, 0.9959, 0.2414], ["Ge", 0.2459, 0.2541, 0.2414], ["Ge", 0.0041, 0.4959, 0.2414], ["Ge", 0.2459, 0.7541, 0.2414], ["Ge", 0.5041, 0.9959, 0.2414], ["Ge", 0.7459, 0.2541, 0.2414], ["Ge", 0.5041, 0.4959, 0.2414], ["Ge", 0.7459, 0.7541, 0.2414], ["Ge", 0.125, 0.375, 0.2003], ["Sn", 0.375, 0.125, 0.2003], ["Ge", 0.125, 0.875, 0.2003], ["Sn", 0.375, 0.625, 0.2003], ["Ge", 0.625, 0.375, 0.2003], ["Sn", 0.875, 0.125, 0.2003], ["Ge", 0.625, 0.875, 0.2003], ["Sn", 0.875, 0.625, 0.2003], ["Ge", 0.0041, 0.2541, 0.1592], ["Ge", 0.2459, 0.9959, 0.1592], ["Ge", 0.0041, 0.7541, 0.1592], ["Ge", 0.2459, 0.4959, 0.1592], ["Ge", 0.5041, 0.2541, 0.1592], ["Ge", 0.7459, 0.9959, 0.1592], ["Ge", 0.5041, 0.7541, 0.1592], ["Ge", 0.7459, 0.4959, 0.1592], ["Ge", 0.125, 0.125, 0.1207], ["Ge", 0.375, 0.375, 0.1207], ["Ge", 0.125, 0.625, 0.1207], ["Ge", 0.375, 0.875, 0.1207], ["Ge", 0.625, 0.125, 0.1207], ["Ge", 0.875, 0.375, 0.1207], ["Ge", 0.625, 0.625, 0.1207], ["Ge", 0.875, 0.875, 0.1207], ["Ge", 0.0136, 0.992, 0.0822], ["Ge", 0.2494, 0.2511, 0.0794], ["Ge", 0.0009, 0.5039, 0.0806], ["Ge", 0.2462, 0.7521, 0.0802], ["Ge", 0.5036, 0.9987, 0.0812], ["Ge", 0.7494, 0.2498, 0.0816], ["Ge", 0.5089, 0.4934, 0.0817], ["Ge", 0.75, 0.7456, 0.0819], ["Ge", 0.1301, 0.3875, 0.0403], ["Sn", 0.3944, 0.1358, 0.0354], ["Ge", 0.1256, 0.8721, 0.0372], ["Sn", 0.3861, 0.6272, 0.0393], ["Ge", 0.6348, 0.3755, 0.0401], ["Sn", 0.8921, 0.1271, 0.0415], ["Ge", 0.6354, 0.8773, 0.0437], ["Sn", 0.8556, 0.6088, 0.0349], ["Ge", 0.0027, 0.2726, 0.9994], ["Ge", 0.2863, 0.9677, 0.9964], ["Ge", 0.9663, 0.7765, 0.0014], ["Ge", 0.2736, 0.4864, 0.9962], ["Ge", 0.5164, 0.2971, 0.9859], ["Ge", 0.7695, 0.9849, 0.0034], ["Ge", 0.5145, 0.7681, 0.0001], ["Ge", 0.7614, 0.4407, 0.9833], ["Ca", 0.269, 0.9779, 0.4696], ["O", 0.8694, 0.3262, 0.978], ["Ca", 0.1772, 0.2565, 0.5308], ["Ca", 0.1105, 0.2845, 0.775], ["O", 0.342, 0.9941, 0.8373], ["Ca", 0.9857, 0.801, 0.9097], ["Ca", 0.7466, 0.173, 0.6333], ["O", 0.0974, 0.8452, 0.6297], ["O", 0.6387, 0.5734, 0.4331], ["Ca", 0.787, 0.3473, 0.7362], ["Ca", 0.6891, 0.6832, 0.6146], ["Ca", 0.9599, 0.1436, 0.5768], ["Ca", 0.8249, 0.7313, 0.7202], ["O", 0.8633, 0.8803, 0.9786], ["Ca", 0.9908, 0.0594, 0.8501], ["O", 0.7997, 0.3072, 0.6769], ["O", 0.3, 0.7285, 0.5739], ["O", 0.8521, 0.7014, 0.789], ["O", 0.6218, 0.7294, 0.7235], ["Ca", 0.6941, 0.415, 0.5744], ["O", 0.8295, 0.5337, 0.7265], ["O", 0.7078, 0.9788, 0.6275], ["O", 0.4971, 0.234, 0.8402], ["O", 0.2308, 0.5327, 0.9522], ["Ca", 0.6259, 0.007, 0.4733], ["Ca", 0.2309, 0.893, 0.7965], ["O", 0.995, 0.9177, 0.4437], ["Ca", 0.4614, 0.7748, 0.4592], ["Ca", 0.545, 0.8524, 0.764], ["O", 0.0503, 0.5009, 0.6422], ["O", 0.6765, 0.7666, 0.5578], ["Ca", 0.9653, 0.9965, 0.5036], ["O", 0.4046, 0.8693, 0.9822], ["Ca", 0.0022, 0.9204, 0.7455], ["O", 0.5126, 0.7895, 0.6428], ["O", 0.0342, 0.7207, 0.9626], ["O", 0.5814, 0.1878, 0.4946], ["O", 0.5913, 0.47, 0.7968], ["O", 0.0879, 0.9005, 0.8687], ["Ca", 0.0184, 0.5382, 0.5787], ["O", 0.9339, 0.2225, 0.7496], ["Ca", 0.1482, 0.337, 0.6219], ["O", 0.4962, 0.4014, 0.5553], ["Ca", 0.9993, 0.5941, 0.7588], ["Ca", 0.7974, 0.4629, 0.4573], ["O", 0.3511, 0.7439, 0.8777], ["Ca", 0.4969, 0.6353, 0.6856], ["Ca", 0.5022, 0.0219, 0.9498], ["O", 0.9218, 0.9507, 0.8026], ["Ca", 0.5098, 0.9897, 0.6327], ["Ca", 0.4929, 0.1126, 0.7872], ["Ca", 0.0332, 0.5466, 0.9357], ["O", 0.1092, 0.6313, 0.4186], ["Ca", 0.0726, 0.8249, 0.567], ["O", 0.2797, 0.6802, 0.6827], ["O", 0.0149, 0.7473, 0.7206], ["O", 0.146, 0.4683, 0.7442], ["Ca", 0.9772, 0.2235, 0.6889], ["Ca", 0.493, 0.5877, 0.8358], ["O", 0.3369, 0.384, 0.6332], ["O", 0.2315, 0.2734, 0.4453], ["Ca", 0.2983, 0.0059, 0.5502], ["O", 0.5925, 0.7395, 0.8145], ["Ca", 0.3178, 0.8702, 0.7113], ["O", 0.2558, 0.7834, 0.4472], ["Ca", 0.4854, 0.7645, 0.5493], ["Ca", 0.8005, 0.0743, 0.7725], ["Ca", 0.2141, 0.6251, 0.8499], ["O", 0.0825, 0.2428, 0.9601], ["Ca", 0.4316, 0.2164, 0.4575], ["Ca", 0.2605, 0.9178, 0.8903], ["O", 0.183, 0.9792, 0.7404], ["O", 0.3203, 0.2233, 0.7719], ["O", 0.8283, 0.0571, 0.8892], ["O", 0.8176, 0.5314, 0.9486], ["Ca", 0.7435, 0.917, 0.9197], ["Ca", 0.67, 0.8607, 0.6784], ["O", 0.8036, 0.2649, 0.4436], ["O", 0.6241, 0.5224, 0.6439], ["O", 0.1489, 0.9076, 0.516], ["Ca", 0.5149, 0.3783, 0.6635], ["Ca", 0.1382, 0.0415, 0.6411], ["O", 0.5407, 0.1824, 0.6576], ["Ca", 0.8063, 0.6438, 0.5311], ["O", 0.6958, 0.049, 0.9659], ["O", 0.4861, 0.3996, 0.4424], ["Ca", 0.5447, 0.3473, 0.8996], ["O", 0.4414, 0.0706, 0.5844], ["Ca", 0.2951, 0.1231, 0.7189], ["Ca", 0.2449, 0.4629, 0.6899], ["Ca", 0.0789, 0.688, 0.6677], ["Ca", 0.687, 0.6113, 0.7723], ["O", 0.1356, 0.7094, 0.7995], ["O", 0.1774, 0.2175, 0.6746], ["O", 0.3315, 0.5247, 0.8106], ["O", 0.6388, 0.3678, 0.9585], ["O", 0.4367, 0.6416, 0.5044], ["O", 0.9477, 0.107, 0.6398], ["Ca", 0.8983, 0.914, 0.6337], ["O", 0.1138, 0.1071, 0.4169], ["O", 0.4012, 0.8832, 0.5085], ["Ca", 0.7563, 0.8377, 0.8252], ["Ca", 0.3532, 0.1815, 0.6298], ["O", 0.3204, 0.9902, 0.6569], ["Ca", 0.7668, 0.2221, 0.5098], ["O", 0.0136, 0.6774, 0.5306], ["Ca", 0.8025, 0.2093, 0.9267], ["O", 0.6327, 0.9913, 0.8102], ["Ca", 0.6426, 0.0986, 0.8633], ["O", 0.1697, 0.4184, 0.5655], ["O", 0.825, 0.5532, 0.5885], ["O", 0.6505, 0.8158, 0.4466], ["Ca", 0.7359, 0.9518, 0.563], ["Ca", 0.0153, 0.255, 0.4529], ["O", 0.6198, 0.118, 0.4165], ["Ca", 0.421, 0.3971, 0.7719], ["O", 0.4266, 0.4651, 0.7127], ["Ca", 0.6234, 0.1171, 0.7102], ["O", 0.9981, 0.1914, 0.511], ["Ca", 0.0187, 0.7308, 0.4688], ["O", 0.9285, 0.9522, 0.57], ["O", 0.2762, 0.0211, 0.9496], ["O", 0.5692, 0.7206, 0.9575], ["Ca", 0.27, 0.2189, 0.9559], ["O", 0.1111, 0.2005, 0.8303], ["O", 0.3247, 0.1478, 0.5091], ["Ca", 0.298, 0.1851, 0.8334], ["Ca", 0.4036, 0.641, 0.9272], ["O", 0.3629, 0.7955, 0.7653], ["O", 0.7086, 0.2798, 0.8796], ["Ca", 0.2604, 0.7286, 0.5136], ["Ca", 0.2685, 0.6254, 0.7618], ["Ca", 0.4878, 0.8678, 0.8498], ["O", 0.5308, 0.54, 0.8949], ["O", 0.4754, 0.0151, 0.7305], ["O", 0.7767, 0.0267, 0.5082], ["O", 0.7732, 0.2313, 0.5748], ["O", 0.5669, 0.9593, 0.8977], ["O", 0.6554, 0.2169, 0.7635], ["O", 0.051, 0.6379, 0.8834], ["O", 0.7298, 0.4576, 0.5135], ["Ca", 0.3454, 0.4922, 0.5807], ["Ca", 0.6596, 0.3181, 0.8202], ["Ca", 0.4849, 0.2085, 0.5446], ["O", 0.8352, 0.6633, 0.4661], ["Ca", 0.3093, 0.7935, 0.6314], ["Ca", 0.9857, 0.759, 0.8317], ["O", 0.806, 0.7721, 0.8847], ["O", 0.4745, 0.2148, 0.9449], ["O", 0.8162, 0.7456, 0.658], ["O", 0.4497, 0.979, 0.4364], ["Ca", 0.8282, 0.5012, 0.66], ["O", 0.3779, 0.3775, 0.9808], ["Ca", 0.695, 0.6305, 0.9139], ["O", 0.775, 0.9694, 0.7205], ["O", 0.1701, 0.1536, 0.5878], ["O", 0.9861, 0.4425, 0.4416], ["Ca", 0.5354, 0.479, 0.4993]]}, "definitions": "The barrier for holes is the channel's valence edge less the insulator's, and that for electrons is the insulator's conduction edge less the channel's. By our own rule, the glass's valence edge passes over one filled level for every 20 anions, which in oxides usually puts it 0.2 to 0.7 eV under the highest, and with nitrogen can put it further. Its conduction edge passes over up to as many empty levels that are spread over fewer than ten atoms.", "notes_on_the_results": {"caveats": ["The channel has next to no gap in this calculation, and any that the real one has would lower the barrier for electrons."]}, "run_times": ["r²SCAN and HSE06 on the channel's crystal in our DFT code (8 atoms): 55 s on 16 vCPUs (Intel Xeon).", "melt, quench and vibrations of the glass with PET-MAD, 6 runs (112 atoms): 1,870 to 2,284 s each on 4 vCPUs (AMD EPYC).", "r²SCAN relaxation of the glass in our DFT code, 6 runs (112 atoms): 133 to 741 s each on 16 vCPUs (AMD EPYC).", "levels of the glass in our DFT code, once with HSE06 and twice with dielectric-dependent PBE0, 6 runs (112 atoms): 326 to 710 s each on 16 vCPUs (AMD EPYC, Intel Xeon).", "melt and quench of the insulator on the channel with PET-MAD, 10 runs (246 atoms): 545 to 1,085 s each on 16 vCPUs (AMD EPYC, Intel Xeon).", "r²SCAN relaxation of the stack in our DFT code, 10 runs (246 atoms): 425 to 986 s each on 16 vCPUs (AMD EPYC, Intel Xeon)."]}